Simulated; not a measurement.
{"formula": "InSe3", "space_group": "P1", "property": "large polarons", "method": {"name": "r²SCAN+rVV10, by Fröhlich's model and Feynman's solution of it, from the band masses, the Born charges and the vibrations at Γ, with the response to a field in r²SCAN", "program": "dft", "known_error": "In our tests on six simple semiconductors and halides, the electrons' coupling lay within 20% of the value that follows from measurements in five (listed by Devreese, arXiv:cond-mat/0004497) and was half of it in CuCl (whose measured phonon we took from memory), and holes, edges of d or f bands and compounds of Pb, Bi or Po weren't tested."}, "notes": ["Spin–orbit coupling is left out. Where an edge is made of the levels of In or Se, other than s levels, it can change that carrier's mass severalfold, and the other values change with the mass.", "Masses are in electron masses, at the polar phonons' energy from each band edge, and α is the Fröhlich coupling. The model leaves out short-range forces, which can trap a carrier whatever its α.", "Here k is in the reciprocal vectors of the cell that is given."], "caution": "Some of these results are doubtful; see the notes after them.", "values": {"electron_frohlich_coupling": 1.28, "electron_polaron_binding_meV": 19, "electron_polaron_mass_m_e": 0.75, "hole_frohlich_coupling": 1.8, "hole_polaron_binding_meV": 28, "hole_polaron_mass_m_e": 2.1, "mean_longitudinal_polar_phonon_meV": 15}, "structure": {"cell": {"a": 4.102, "b": 7.622, "c": 8.078, "alpha": 67.22, "beta": 84, "gamma": 81}, "sites": [["In", "1a", 0, 0, 0], ["In", "1a", 0.4339, 0.4613, 0.7293], ["Se", "1a", 0.2597, 0.8247, 0.5396], ["Se", "1a", 0.4144, 0.5359, 0.2465], ["Se", "1a", 0.4706, 0.2672, 0.5252], ["Se", "1a", 0.5559, 0.9015, 0.8641], ["Se", "1a", 0.9059, 0.3609, 0.9621], ["Se", "1a", 0.9793, 0.7258, 0.347]], "relaxed_in": "r²SCAN+rVV10", "starting_structure": "a calculated one from the Alexandria database"}, "ground_state": {"method": "r²SCAN+rVV10", "program": "dft", "energy_above_hull_meV_per_atom": 85, "magnetic_order": "none"}, "notes_on_the_results": {"notes": ["ε∞ is 8.53 and ε₀ is 14.3, and 1/ε∞ − 1/ε₀, as a mean over directions, is 0.0445. The longitudinal polar modes that screen most lie between 7 and 29 meV. One mean stands for them only roughly.", "Electrons, at the zone-boundary point k = (0, 0, 0.5): the conductivity mass is 0.53, and α uses ⟨√m⟩² = 0.78. Summed over the polar modes, α is 1.28, and with a mean phonon of 15 meV the length √(ħ/2mω) is 18.1 Å. The polaron is bound by 19.3 meV, and its mass is 0.75. With the band's anisotropy, the coupling is taken to add to the polaron's mass as α = 1.88 would in a round band. By direction and band, the masses run from about 0.22 to 6.0 or more, so one mass stands for them only roughly.", "Holes, at a point near k = (0.03, −0.11, 0.33): the conductivity mass is 1.4, and α uses ⟨√m⟩² = 1.6. Summed over the polar modes, α is 1.80, and with a mean phonon of 15 meV the length √(ħ/2mω) is 12.4 Å. The polaron is bound by 27.6 meV, and its mass is 2.1. With the band's anisotropy, the coupling is taken to add to the polaron's mass as α = 2.26 would in a round band. By direction and band, the masses run from about 0.67 to 4.9 or more, so one mass stands for them only roughly. At the zone-boundary point k = (0, 0, 0.5) the valence bands are within 0.04 eV of this edge, which a parabola with that conductivity mass wouldn't be, so the holes' values are rough.", "With so narrow a calculated gap, ε∞ and a light band's mass can be far off, and the polarons' values with them.", "The remaining notes are on the crystal's structure and ground state.", "Another structure of this formula, one from Alexandria in space group P1 too but with its atoms arranged differently, lies 22 meV per atom below the crystal.", "At its size, the gap in r²SCAN+rVV10 is typically 20 to 40% too narrow, by our tests, and can be under half the real one."]}, "run_times": {"this_property": ["r²SCAN+rVV10 finite-difference Γ-point phonons with their ground state (8 atoms, 96 k-points): 3.4 min on 16 vCPUs (AMD EPYC).", "r²SCAN DFPT permittivity and Born charges with their ground state (8 atoms, 96 k-points, further k-points of its own for the field's response): 89 s on 16 vCPUs (AMD EPYC).", "r²SCAN+rVV10 single point with band energies, 2 runs (8 atoms, 96 k-points): 13 s (bands at 189 k-points) and 30 s (bands at 393 k-points) on 16 vCPUs (AMD EPYC).", "r²SCAN+rVV10 single point with band energies (8 atoms, 96 k-points, bands at 1 k-point): 20 s on 4 vCPUs (AMD EPYC).", "Together these used 90 vCPU-minutes."]}}